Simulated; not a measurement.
{"formula": "BaSr7Mn2Ti6O24", "space_group": "Amm2", "property": "effective masses", "method": {"name": "r²SCAN+U without spin–orbit coupling or phonons, as the bare bands' conductivity masses, averaged over each edge's carriers at 300 K", "program": "The DFT code and BoltzTraP2 26.3.1", "known_error": "We have no test on magnets, whose masses depend strongly on the functional and the U."}, "notes": ["A carrier's mass is the harmonic mean over directions.", "The distance to the next band is the least at one k-point, among the states within 0.1 eV of the edge.", "The moments are held in their order, which a real crystal may have lost at 300 K. Another order, even of nearly the same energy, can halve or double a heavy mass.", "The calculated cell is nearly 16 copies of a smaller one. That folds the bands, so the next band can be the same one, brought from another wavevector.", "These masses can depend strongly on the U, and with the same U two codes differed by a quarter in one of our tests. Real carriers in such a crystal may hop as small polarons, which are left out.", "The remaining notes are on the crystal's structure and ground state.", "In our tests on oxides, the gap in r²SCAN with a U missed measured ones by 0.5 eV on average, and was about as often too wide as too narrow.", "r²SCAN+U can choose the wrong magnetic order, or give one to a crystal that really has none."], "caution": "Some of these results are doubtful; see the notes after them.", "structure": {"cell": {"a": 7.797, "b": 11.012, "c": 11.011}, "sites": [["Ba", "2a", 0, 0, 0.0005], ["Sr", "2a", 0, 0, 0.495], ["Sr", "2b", 0.5, 0, 0.0014], ["Sr", "2b", 0.5, 0, 0.4947], ["Sr", "4d", 0, 0.2466, 0.2474], ["Sr", "4e", 0.5, 0.2469, 0.2473], ["Mn", "4c", 0.2516, 0, 0.2486], ["Ti", "4c", 0.2512, 0, 0.7465], ["Ti", "8f", 0.2512, 0.2482, 0.4969], ["O", "2a", 0, 0, 0.2535], ["O", "2a", 0, 0, 0.7459], ["O", "2b", 0.5, 0, 0.2486], ["O", "2b", 0.5, 0, 0.7459], ["O", "4d", 0, 0.2468, 0.4973], ["O", "4e", 0.5, 0.2486, 0.4991], ["O", "8f", 0.252, 0.1222, 0.3715], ["O", "8f", 0.2502, 0.1249, 0.6221], ["O", "8f", 0.2529, 0.1242, 0.1275], ["O", "8f", 0.254, 0.1271, 0.8722]], "relaxed_in": "r²SCAN+U (U = 1.7 eV on Mn and 1.4 eV on Ti)", "starting_structure": "a calculated one from the Materials Project"}, "values": {"electron_mass_mₑ": 0.58, "electron_masses_by_direction_mₑ": {"along a": 0.22, "along b": 2.8, "along c": 2.8}, "electron_density_of_states_mass_mₑ": 1.1, "effective_density_of_conduction_states_at_300_K_per_cm3": 2.7e+19, "distance_to_the_next_conduction_band_of_its_spin_eV": 0.0, "hole_mass_mₑ": 1.9, "hole_masses_by_direction_mₑ": {"along a": 1.6, "along c": 2.1, "along b": 2.2}, "hole_density_of_states_mass_mₑ": 4.9, "effective_density_of_valence_states_at_300_K_per_cm3": 2.8e+20, "distance_to_the_next_valence_band_of_its_spin_eV": 0.0}, "ground_state": {"method": "r²SCAN+U", "program": "dft", "energy_above_hull_meV_per_atom": 15, "magnetic_order": "antiferromagnetic"}, "notes_on_the_results": {"notes": ["Two bands of one spin meet at the valence top, to within 5 meV.", "The gap of these bands, 1.17 eV, is well under HSE06's, 2.23, but HSE06 can overstate the gaps of such compounds, so either may be the nearer."]}, "run_times": {"this_property": ["r²SCAN+U single point with band energies, 12 runs (80 atoms, 54 k-points, spin-polarised): from 3.6 min (bands at 16 k-points) to 12 min (bands at 108 k-points) on 16 vCPUs (AMD EPYC), summing to 1.8 h.", "BoltzTraP2, band interpolation and Boltzmann transport (80 atoms, 28 bands, 593 irreducible k-points): 8 s on 4 vCPUs (Intel Xeon).", "Together these used 29 vCPU-hours."]}}